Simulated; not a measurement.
{"formula": "Zr2GaSi", "space_group": "P2_1/m", "property": "Bader charges", "method": {"name": "r²SCAN, with Bader's analysis of the density", "program": "our DFT code", "known_error": "In our tests on over 100 crystals, our DFT code's and VASP's mean charges of an element differed by 0.01 e in the median, and by about 0.3 e at most, in perchlorates, where our DFT code's match a calculation with all the electrons."}, "notes": ["A Bader charge is not an oxidation state: in a salt it's usually smaller, and in an alloy it also counts how the atoms share the space.", "Our own script averages the atoms' charges, and gives any maximum of the density on a bond between two like atoms of a non-metal or metalloid to those atoms.", "Electrons between the atoms, as in an electride, count as an atom's unless the density has a maximum there."], "values": {"mean_charges_e": {"Zr": 1.35, "Ga": -1.15, "Si": -1.55}, "mean_basin_volumes_Å3": {"Zr": 15.7, "Ga": 20.4, "Si": 21.9}}, "structure": {"cell": {"a": 5.399, "b": 3.798, "c": 7.659, "beta": 110.11}, "sites": [["Zr", "2e", 0.2047, 0.25, 0.424], ["Zr", "2e", 0.7231, 0.25, 0.9322], ["Ga", "2e", 0.6232, 0.25, 0.2907], ["Si", "2e", 0.1335, 0.25, 0.7909]], "relaxed_in": "r²SCAN", "starting_structure": "a calculated one from the Alexandria database"}, "ground_state": {"method": "r²SCAN", "program": "our DFT code", "energy_above_hull_meV_per_atom": 0, "magnetic_order": "none"}, "run_times": {"this_property": ["Our DFT code, r²SCAN single point with Bader charges (8 atoms, 630 k-points): 13 s on 16 vCPUs (AMD EPYC)."]}}